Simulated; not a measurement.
{"formula": "Ba3SeS2", "space_group": "P-3m1", "property": "refractive index and optical absorption", "method": {"name": "r²SCAN+rVV10 by independent particles, moved to HSE06's gap, without excitons, local fields, phonons or spin–orbit coupling", "program": "dft", "known_error": "In our tests on 54 crystals with direct gaps over 1.2 eV, it missed the refractive index measured below the gap by 3% on average, while Abbe numbers were about a quarter too high, and absorption near the edge was often only half the measured."}, "notes": ["The onsets share the error of HSE06's gap. In our tests on 150 semiconductors to which it gave 1 to 4 eV, HSE06 missed the measured gap by 0.3 eV on average, and was up to about 1 eV too narrow in ionic ones.", "The remaining notes are on the crystal's structure and ground state.", "The gap in r²SCAN+rVV10 is typically 20 to 30% too narrow, by our tests."], "caution": "Some of these results are doubtful; see the notes after them.", "values": {"refractive_index_at_long_wavelengths": 2.13, "electronic_permittivity": 4.54, "refractive_index_at_589_nm": 2.24, "birefringence_at_long_wavelengths": 0.002, "birefringence_at_589_nm": 0.001, "abbe_number": 13, "onset_of_direct_absorption_at_1_per_μm_eV": 3.13, "onset_above_band_gap_eV": 0.19, "onset_of_direct_absorption_at_10_per_μm_eV": 3.41, "direct_absorption_at_589_nm_per_μm": 0, "efficiency_of_an_ideal_solar_cell_0.5_μm_thick_by_direct_absorption_percent": 3.0}, "structure": {"cell": {"a": 4.569, "c": 11.198}, "sites": [["Ba", "1a", 0, 0, 0], ["Ba", "2d", "1/3", "2/3", 0.3261], ["Se", "1b", 0, 0, 0.5], ["S", "2d", "1/3", "2/3", 0.8369]], "relaxed_in": "r²SCAN+rVV10", "starting_structure": "a calculated one from the Open Quantum Materials Database"}, "ground_state": {"method": "r²SCAN+rVV10", "program": "dft", "energy_above_hull_meV_per_atom": 4, "magnetic_order": "none"}, "notes_on_the_results": {"notes": ["Every transition is moved up by 0.59 eV, which makes the least direct gap 3.12 eV, as in HSE06. The band gap in HSE06 is 2.94 eV, and without phonons nothing is absorbed between the two.", "The transition across r²SCAN+rVV10's least direct gap, at M, is allowed: its Kane energy 2|p|²/m is 1.14 eV, as a mean over polarisations (1.7 across c and 0.00 along c). Another strong transition lies only 0.04 eV higher, and isn't counted.", "The polarisations' onsets lie close together: their spread, from where one reaches 1 per μm to where all do, is 0.03 eV.", "Up to 10 eV, the mean ε₂, smoothed, has a peak of 7.4 at 7.6 eV.", "Sunlight (AM1.5G) offers 2.2 mA/cm² above the band gap of 2.94 eV, of which a film 500 nm thick on a mirror, with no reflection at its front, absorbs 1.2 by direct transitions. With only the radiative loss of a perfect absorber with that gap, a film's efficiency would be 3.0%.", "Spin–orbit coupling, which is left out, narrows the band gap by 0.10 eV, and may move the onsets by as much."]}, "run_times": {"this_property": ["HSE06 single point with band energies (6 atoms, 50 k-points, bands at 2 k-points): 14 s on 16 vCPUs (AMD EPYC).", "r²SCAN+rVV10 single point with independent-particle optics, 2 runs (6 atoms, 72 k-points): 14 s (1 k-point for the optics, 30 empty bands) and 3.1 min (51 empty bands) on 4 vCPUs (AMD EPYC).", "Together these used 17 vCPU-minutes."]}}